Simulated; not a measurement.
{"formula": "AmCm(PO4)2", "space_group": "I-4m2", "property": "relaxed structure and formation energy", "method": {"name": "r²SCAN", "program": "dft", "known_error": "On compounds of Pa to Cm in our tests, with or without rVV10, it missed over 50 measured formation enthalpies by 0.07 to 0.08 eV per atom and 147 volumes by 2.2% on average."}, "notes": ["DFT took every step of the relaxation. No distortion of lower symmetry was looked for, except any that an order of spins or orbitals brings, so the crystal may be unstable against one.", "The values with spin–orbit coupling rest on a further run, with no atom moved and the spins started along c. All the others leave it out. With Pa to Cm we haven't tested the coupling's effect on the formation energy against measurement, and it can differ much between functionals and between programs.", "The hull is built from a list of measured and predicted phases of these elements, in the same method. Most of those were relaxed by a learned potential and then loosely by DFT, which in a few left the potential's cell as it was.", "In our tests the cohesive energies of Th to Cm missed by up to 1 eV per atom.", "The density takes Am's mass number as 243.", "The density takes Cm's mass number as 247.", "A label such as P1 counts that element's sites, in the structure's order.", "Our list of phases has no other structure of this formula, so none was compared.", "Nearly all the compounds of Am and Cm from which the hull is built are copies of like elements' compounds, so a missing competing phase is likelier than usual.", "A partly filled 5f shell has several states in r²SCAN, and a calculation can end in one that is up to 0.1 eV per atom above the lowest, with another gap and another ranking of the magnetic orders. In our tests against measurement, r²SCAN bound trivalent americium too weakly, by about 0.8 eV for each Am atom, and tetravalent by 0.4. So it can make americium divalent where it really isn't.", "The moments on americium are the spins alone, without the orbital moment. In trivalent americium, the usual kind, the orbital moment cancels the spin, so americium may really have no moment.", "Its two gaps alone don't show whether spin–orbit coupling has inverted the bands.", "With spin–orbit coupling a gap in r²SCAN is usually too narrow, unless the bands are inverted, so it needn't be nearer the real one than the gap without.", "r²SCAN can choose the wrong magnetic order, or give one to a crystal that really has none."], "structure": {"cell": {"a": 7.094, "c": 6.212}, "sites": [["Am", "2a", 0, 0, 0], ["Cm", "2c", 0, 0.5, 0.25], ["P", "2b", 0, 0, 0.5], ["P", "2d", 0, 0.5, 0.75], ["O", "8i", 0.1713, 0, 0.6532], ["O", "8i", 0.3289, 0, 0.0966]], "relaxed_in": "r²SCAN", "before_relaxation": {"source": "a guess, made by putting other elements into another crystal's structure, with its cell estimated from like compounds, by learned potentials and a fit to DFT's volumes", "space_group": "I-4m2", "cell": {"a": 7.11, "c": 6.196}, "sites": [["Am", "2a", 0, 0, 0], ["Cm", "2c", 0, 0.5, 0.25], ["P", "2b", 0, 0, 0.5], ["P", "2d", 0, 0.5, 0.75], ["O", "8i", 0.1733, 0, 0.654], ["O", "8i", 0.3294, 0, 0.0927]]}}, "values": {"formation_energy_eV_per_atom": -3.057, "energy_above_hull_meV_per_atom": 20, "cohesive_energy_eV_per_atom": 6.02, "band_gap_eV": 0.64, "gap_is_direct": false, "least_direct_gap_eV": 0.67, "density_g_per_cm3": 7.22, "volume_Å3_per_atom": 13.03, "magnetic_order": "ferrimagnetic", "kind_of_order_is_decided_in_this_method": true, "net_moment_μB_per_formula_unit": 1.0, "formation_energy_with_spin_orbit_eV_per_atom": -3.059, "band_gap_with_spin_orbit_eV": 0.42, "dimensions_of_bonding": 3, "is_polar": false, "nearest_neighbours_Å": {"P–O": 1.54, "Am–O": 2.41, "Cm–O": 2.41}, "neighbours": {"Am": "8 O (4 at 2.41 and 4 at 2.47 Å) [distorted AmO₈ triangular dodecahedron]", "Cm": "8 O (4 at 2.41 and 4 at 2.47 Å) [distorted CmO₈ triangular dodecahedron]", "P1": "4 O at 1.54 Å", "P2": "4 O at 1.54 Å", "O1": "1 P at 1.54 Å, 1 Cm at 2.41 Å and 1 Am at 2.47 Å", "O2": "1 P at 1.54 Å, 1 Am at 2.41 Å and 1 Cm at 2.47 Å"}, "shortest_distances_of_other_pairs_Å": {"Am–Cm": 3.87}, "lowest_mixture_of_other_formulas": [{"formula": "AmPO4", "space_group": "P2_1/c", "share_of_atoms": 0.5, "formation_energy_eV_per_atom": -2.998, "structure_is_by_analogy": true}, {"formula": "CmPO4", "space_group": "P2_1/c", "share_of_atoms": 0.5, "formation_energy_eV_per_atom": -3.157, "structure_is_by_analogy": true}], "energy_above_that_mixture_meV_per_atom": 20}, "notes_on_the_results": {"notes": ["Through its 8 O, Am shares edges with 4 Cm and 2 P, and corners with 4 P. Through its 8 O, Cm shares edges with 4 Am and 2 P, and corners with 4 P. Through its 4 O, P1 shares edges with 2 Am, and corners with 4 Cm. Through its 4 O, P2 shares edges with 2 Cm, and corners with 4 Am.", "The formation energy is relative to distorted double hcp Am (antiferromagnetic in r²SCAN, unlike the real metal), antiferromagnetic distorted double hcp Cm, black P (measured enthalpies usually start from red P or else from white P, which lies higher) and O₂ molecules.", "The relaxed crystal is itself among the listed phases, one built by analogy with a form of GdTbP₂O₈.", "Americium and curium have no stable isotopes, so this crystal is radioactive.", "A distortion to a lower symmetry shifts atoms by up to 0.03 Å, which is averaged out in the structure that is given. Before that averaging, Am has 8 O at 2.40 to 2.50 Å.", "The band gap is indirect, from the zone-boundary point k = (0.5, 0.5, 0.5) to the zone-boundary point k = (0.5, 0, 0.5). Both edges of the gap belong to the minority spin. The least direct gap within one spin lies at the zone-boundary point k = (0.5, 0.5, 0.5). r²SCAN puts the filled 5f levels of americium too high and the empty ones too low, so the real gap may be much wider than r²SCAN's, as it was by 1.5 to 2 eV in our tests of three dioxides. Here k is in the reciprocal axes of the conventional cell."]}, "run_times": {"relaxation_and_ground_state": ["r²SCAN single point, 20 runs (spin-polarised): from 34 s (12 atoms, 72 k-points, light settings) to 3.1 min (24 atoms, 54 k-points, light settings) on 4 vCPUs (Intel Xeon), summing to 25 min.", "r²SCAN single point, 11 runs (spin-polarised): from 18 s (24 atoms, 48 k-points, light settings) to 7.1 min (48 atoms, 3×3×3 k-mesh, light settings) on 16 vCPUs (Intel Xeon), summing to 20 min.", "r²SCAN relaxation, 4 runs (spin-polarised): from 88 s (12 atoms, 256 k-points, 6 steps) to 5.1 min (24 atoms, 63 k-points, 7 steps) on 16 vCPUs (Intel Xeon), summing to 10 min.", "r²SCAN single point with band energies, 2 runs (12 atoms, 256 k-points, spin-polarised): 35 s (bands at 41 k-points) and 50 s (bands at 158 k-points) on 16 vCPUs (Intel Xeon).", "r²SCAN single point with band energies (12 atoms, 72 k-points, bands at 18 k-points, spin-polarised): 78 s on 4 vCPUs (Intel Xeon).", "r²SCAN+SOC single point with band energies, 2 runs (12 atoms, 72 k-points): 69 s (bands at 18 k-points) and 2.7 min (with a search for the band edges over many further k-points) on 16 vCPUs (Intel Xeon).", "Together these used 11 vCPU-hours."]}}